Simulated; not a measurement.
{"formula": "Sc5Ni4Ir", "space_group": "P4/mmm", "property": "Mössbauer parameters", "of": {"nucleus": "193Ir"}, "method": {"name": "r²SCAN", "program": "dft", "known_error": "These runs use's own PAW data, which differ from the ground state's."}, "notes": ["Spin–orbit coupling is left out, which can move the gradients at and beside Ir. In our tests it moved some heavy elements' by next to nothing, and Bi's in Bi₂Se₃ by over half."], "structure": {"cell": {"a": 3.152, "c": 15.897}, "sites": [["Sc", "1a", 0, 0, 0], ["Sc", "2g", 0, 0, 0.198], ["Sc", "2g", 0, 0, 0.3964], ["Ni", "2h", 0.5, 0.5, 0.099], ["Ni", "2h", 0.5, 0.5, 0.2967], ["Ir", "1d", 0.5, 0.5, 0.5]], "relaxed_in": "r²SCAN", "starting_structure": "a calculated one from the Alexandria database"}, "values": {"sites": {"Ir": {"isomer_shift_mm_per_s": 1.36, "quadrupole_splitting_mm_per_s": 0.8, "Vzz_1e21_V_per_m2": 5.19, "asymmetry": 0, "Vzz_axis": "along c"}}}, "ground_state": {"method": "r²SCAN", "program": "dft", "energy_above_hull_meV_per_atom": 11, "magnetic_order": "none"}, "notes_on_the_results": {"notes": ["The parameters are for atoms at rest. Velocities are for the γ ray of 73 keV. The splitting has the sign of eQVzz, for the ground level's tabulated quadrupole moment Q of +751 mb (Stone, IAEA, INDC(NDS)-0833, 2021).", "By Löwdin's projections in the DFT code, Ir's d orbitals hold 8.12 electrons, and dxy + dx²−y² − (dxz + dyz)/2 − dz² is −0.06, with z along the axis of Vzz. These counts move charge from anions to cations, so they compare only between sites with like neighbours, and to about 0.03 electron. A positive imbalance makes Vzz more positive, but uneven p orbitals, which aren't counted, often outweigh it.", "The isomer shift is against Ir metal, from the density at the nucleus by a straight line that is fitted to the measured shifts of 7 sites. So few sites make the known error itself unsure, and five of them are complex ions, which we calculated in salts of our own choice."]}, "run_times": {"this_property": ["r²SCAN single point with electric field gradients (10 atoms, 2,592 k-points): 2.5 min on 4 vCPUs (Intel Xeon).", "r²SCAN single point with electric field gradients on a coarser k-mesh as a check (10 atoms, 1,176 k-points): 1.9 min on 4 vCPUs (Intel Xeon).", "r²SCAN single point (10 atoms, 576 k-points): 33 s on 4 vCPUs (AMD EPYC).", "Together these used 20 vCPU-minutes."]}}